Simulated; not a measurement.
{"formula": "C16H14FeN6S4", "space_group": "P-1", "property": "dielectric response", "method": {"name": "r²SCAN+rVV10 finite displacements for the vibrations and the Born charges, by forces and Berry phases, and HSE06 perturbation theory for the electronic permittivity, at 0 K, in its magnetic order", "program": "dft", "known_error": "In our tests of this method on magnetic insulators in which HSE06 gave a value, most of them with a U, the electronic permittivity was typically 5% from the measured one (12 crystals, whose mean errors reached 10%), and the static one typically 7% (15, many measured at room temperature, whose mean errors reached 21%), but no tested crystal was molecular or hydrogen-bonded or was made of layers or chains."}, "notes": ["Perturbation theory here doesn't take r²SCAN with spin, so the electronic permittivity is HSE06's, on the same structure.", "Harmonic stretches of bonds to H lie several per cent above the real ones.", "Any group that turns in the real crystal, and would add to the static permittivity, is held here in one orientation.", "The indices and the reflectance, at normal incidence, hold well below the gap and above the vibrations, and the polarisability is by Clausius and Mossotti's relation. A single permittivity is a mean over directions, and the single index and the reflectance follow from the mean electronic permittivity. The principal indices are listed lowest first, and the birefringence is their spread.", "Tensors have x along a and y in the plane of a and b, and a Born tensor is that of the atom at its site's listed position, with a row for each direction of the field. An element's sites are numbered in the structure's order.", "The listed frequencies are harmonic, at Γ and transverse, with each degenerate set given once. Stability away from Γ wasn't calculated.", "The remaining notes are on the crystal's structure and ground state.", "Without a U, the gap in r²SCAN+rVV10 of a compound with moments on an open d shell can be several times too narrow.", "r²SCAN+rVV10 can choose the wrong magnetic order, or give one to a crystal that really has none."], "caution": "Some of these results are doubtful; see the notes after them.", "values": {"static_permittivity": 4.49, "electronic_permittivity": 3.1, "ionic_permittivity": 1.4, "refractive_index": 1.76, "principal_refractive_indices": [1.699, 1.709, 1.867], "birefringence": 0.169, "reflectance_below_the_gap": 0.076, "electronic_polarisability_Å3_per_formula_unit": 47.4, "static_permittivity_tensor": [[5.01, 0.19, -0.08], [0.19, 4.25, 0.14], [-0.08, 0.14, 4.22]], "electronic_permittivity_tensor": [[3.4, -0.19, -0.08], [-0.19, 2.96, 0.02], [-0.08, 0.02, 2.93]], "born_charges_e": [{"site": "Fe", "mean": 2.41, "tensor": [[2.35, 0.99, -0.68], [0.1, 1.63, 0.03], [-0.27, -0.34, 3.24]]}, {"site": "C1", "mean": 0.23, "tensor": [[0.13, -0.53, 0.16], [0.06, 0.39, 0], [0.14, -0.32, 0.18]]}, {"site": "C2", "mean": 1.06, "tensor": [[1.3, -0.33, -1.52], [-0.4, -0.01, 0.44], [-1.89, 0.46, 1.9]]}, {"site": "C3", "mean": -0.31, "tensor": [[-0.53, 0.21, -0.29], [0.17, 0, 0.11], [-0.31, 0.21, -0.4]]}, {"site": "C4", "mean": 0.26, "tensor": [[0.24, 0.06, 0.03], [-0.49, 0.27, -0.41], [0.08, -0.14, 0.28]]}, {"site": "C5", "mean": 0.57, "tensor": [[0.54, -0.29, 0.3], [-0.3, 0.77, -0.21], [0.41, -0.3, 0.39]]}, {"site": "C6", "mean": 0.74, "tensor": [[2.3, -0.82, -0.46], [-0.49, 0, 0.06], [-0.29, 0.1, -0.08]]}, {"site": "C7", "mean": -0.34, "tensor": [[-0.13, 0.12, 0.07], [0.23, -0.76, 0.2], [-0.05, 0.21, -0.14]]}, {"site": "C8", "mean": -0.06, "tensor": [[-0.01, 0.15, -0.13], [0.17, -0.09, 0.17], [-0.1, 0.16, -0.09]]}, {"site": "N1", "mean": -1.6, "tensor": [[-1.54, 0.22, 1.13], [0.37, -0.84, -0.27], [1.16, -0.1, -2.41]]}, {"site": "N2", "mean": -0.57, "tensor": [[-0.49, 0.48, -0.27], [0.35, -0.75, 0.28], [-0.27, 0.23, -0.45]]}, {"site": "N3", "mean": -0.99, "tensor": [[-1.89, 0.33, 0.28], [0.17, -0.48, 0.06], [0.17, 0.02, -0.59]]}, {"site": "H1", "mean": 0.72, "tensor": [[0.67, -0.41, 0.25], [-0.36, 0.86, -0.26], [0.18, -0.12, 0.62]]}, {"site": "H2", "mean": 0.17, "tensor": [[0.14, 0, -0.01], [0.01, 0.18, -0.02], [-0.01, -0.01, 0.18]]}, {"site": "H3", "mean": 0.22, "tensor": [[0.18, 0.04, 0.02], [0.1, 0.28, 0.04], [0.05, 0.08, 0.2]]}, {"site": "H4", "mean": 0.03, "tensor": [[-0.07, -0.05, -0.02], [0, 0.06, 0.03], [0.02, 0.13, 0.1]]}, {"site": "H5", "mean": 0.19, "tensor": [[0.2, 0.01, 0.03], [0, 0.14, 0.02], [0.14, -0.05, 0.23]]}, {"site": "H6", "mean": 0.24, "tensor": [[0.28, 0.12, 0.05], [0.09, 0.29, 0.07], [-0.03, 0.01, 0.15]]}, {"site": "H7", "mean": 0.04, "tensor": [[0.11, 0.05, 0.01], [-0.01, -0.03, -0.03], [-0.09, -0.04, 0.03]]}, {"site": "S1", "mean": -0.9, "tensor": [[-0.97, 0.06, 0.59], [0.05, -0.45, -0.21], [0.85, -0.22, -1.27]]}, {"site": "S2", "mean": -0.9, "tensor": [[-1.64, 0.09, 0.11], [0.23, -0.64, -0.08], [-0.03, -0.12, -0.42]]}], "infrared_active_frequencies_cm-1": [53, 65, 76, 86, 90, 98, 113, 119, 120, 133, 152, 167, 206, 223, 251, 285, 291, 382, 409, 458, 478, 493, 506, 533, 548, 659, 753, 778, 807, 809, 824, 851, 892, 939, 1010, 1031, 1033, 1081, 1100, 1172, 1210, 1233, 1260, 1286, 1355, 1391, 1478, 1525, 1529, 1620, 1659, 2063, 2127, 3040, 3102, 3148, 3175, 3198, 3202, 3331], "permittivity_that_each_adds": [0.05, 0.0, 0.02, 0.05, 0.05, 0.04, 0.03, 0.15, 0.26, 0.04, 0.14, 0.06, 0.13, 0.06, 0.06, 0.08, 0.03, 0.0, 0.0, 0.0, 0.0, 0.0, 0.0, 0.0, 0.01, 0.0, 0.0, 0.0, 0.02, 0.01, 0.0, 0.0, 0.0, 0.0, 0.0, 0.0, 0.0, 0.0, 0.0, 0.0, 0.0, 0.0, 0.0, 0.0, 0.0, 0.0, 0.0, 0.0, 0.0, 0.0, 0.0, 0.03, 0.01, 0.0, 0.0, 0.0, 0.0, 0.0, 0.0, 0.01], "other_optical_frequencies_cm-1": [53, 67, 75, 83, 86, 94, 103, 119, 138, 145, 152, 175, 191, 193, 241, 272, 331, 409, 468, 473, 488, 494, 504, 622, 658, 745, 796, 809, 848, 878, 893, 932, 991, 1006, 1010, 1030, 1033, 1081, 1120, 1209, 1237, 1257, 1284, 1337, 1361, 1390, 1462, 1526, 1531, 1620, 1665, 2074, 2131, 3026, 3081, 3147, 3175, 3198, 3202, 3330], "highest_polar_longitudinal_frequency_cm-1": 3347}, "structure": {"cell": {"a": 5.664, "b": 9.022, "c": 10.509, "alpha": 105.32, "beta": 102.64, "gamma": 102.81}, "sites": [["Fe", "1a", 0, 0, 0], ["C", "2i", 0.0233, 0.4214, 0.7926], ["C", "2i", 0.039, 0.9062, 0.7002], ["C", "2i", 0.1047, 0.4932, 0.2724], ["C", "2i", 0.3438, 0.801, 0.2887], ["C", "2i", 0.3608, 0.5633, 0.3479], ["C", "2i", 0.4153, 0.81, 0.9802], ["C", "2i", 0.4797, 0.7197, 0.3545], ["C", "2i", 0.498, 0.5243, 0.5761], ["N", "2i", 0.0426, 0.0403, 0.2093], ["N", "2i", 0.0988, 0.7288, 0.2178], ["N", "2i", 0.2527, 0.8648, 0.0012], ["H", "2i", 0.0036, 0.7935, 0.1709], ["H", "2i", 0.0052, 0.3722, 0.2639], ["H", "2i", 0.2211, 0.468, 0.8531], ["H", "2i", 0.3009, 0.4938, 0.5776], ["H", "2i", 0.3222, 0.2208, 0.5875], ["H", "2i", 0.4217, 0.9227, 0.2907], ["H", "2i", 0.4176, 0.3459, 0.3741], ["S", "2i", 0.1503, 0.8308, 0.5779], ["S", "2i", 0.359, 0.2668, 0.0504]], "relaxed_in": "r²SCAN+rVV10", "starting_structure": "a measured one from the Crystallography Open Database"}, "ground_state": {"method": "r²SCAN+rVV10", "program": "dft", "energy_above_hull_meV_per_atom": 221, "magnetic_order": "ferromagnetic", "kind_of_order_is_decided_in_this_method": false}, "notes_on_the_results": {"notes": ["Of the 1.40 that the ions add to the mean permittivity, 0.26 comes from the vibration at 120 cm⁻¹ (kinetic energy 32% S, 31% C and 27% N), 0.15 from that at 119 cm⁻¹ (38% S, 25% C, 22% N and 12% Fe) and 0.14 from that at 152 cm⁻¹ (39% S, 26% N, 18% Fe and 16% C). The polar vibrations' mean frequency, weighted by what each adds and taken over inverse squares, is 139 cm⁻¹. That leaves out those under 76 cm⁻¹, which together add only 0.06.", "The lowest optical vibration's kinetic energy is 35% S, 32% C, 18% Fe and 11% N, and the highest one's 93% H.", "Where the gap without exact exchange is narrow or closed, as it is here, HSE06's electronic permittivity can be far off.", "The structure's symmetry forbids piezoelectricity.", "For comparison, the crystal was relaxed again and calculated wholly in PBEsol, with a U of 3.5 eV on Fe, without dispersion forces. Its volume there is 6.0% larger. Its gap on the k-mesh is then 1.68 eV. That gives a mean electronic permittivity of 3.18 and no firm static one, with the lowest vibration at 29 cm⁻¹. That relaxation, and any run in PBEsol with phonons or Berry phases, count in this record's times, but not in its values.", "The remaining notes are on the crystal's structure and ground state.", "The magnetic order is undecided, since the lowest states are too close to rank with confidence."]}, "run_times": {"this_property": ["r²SCAN+rVV10 finite-difference Γ-point phonons with their ground state (41 atoms, 96 k-points, spin-polarised): 1.8 h on 16 vCPUs (Intel Xeon).", "r²SCAN+rVV10 single point with Berry-phase polarisation, 124 runs (41 atoms, 112 k-points, spin-polarised): 45 s to 4.0 min each on 16 vCPUs, summing to 4.1 h.", "HSE06 single point (41 atoms, 24 k-points, spin-polarised): 2.6 min on 16 vCPUs (Intel Xeon).", "HSE06 DFPT permittivity and Born charges with their ground state (41 atoms, 24 k-points, further k-points of its own for the field's response, spin-polarised): 7.5 min on 32 vCPUs (AMD EPYC).", "PBEsol+U single point, 2 runs (41 atoms, 24 k-points, spin-polarised): 11 to 16 s each on 16 vCPUs.", "PBEsol+U search for the lowest filling of the orbitals (41 atoms, 8 k-points, spin-polarised, light settings): 16 s on 4 vCPUs (AMD EPYC).", "PBEsol+U relaxation, 2 runs (41 atoms, spin-polarised): 83 s (24 k-points, 14 steps) and 87 s (84 k-points, 2 steps) on 16 vCPUs (Intel Xeon).", "PBEsol+U single point with band energies, 2 runs (41 atoms, 84 k-points, spin-polarised): 37 s (bands at 71 k-points) and 44 s (bands at 37 k-points) on 16 vCPUs.", "PBEsol+U DFPT Γ-point phonons, permittivity and Born charges with their ground state (41 atoms, 36 k-points, 96-point k-mesh for the field's response in a reduced basis, spin-polarised): 1.8 h on 16 vCPUs (Intel Xeon).", "Together these used 130 vCPU-hours."]}}